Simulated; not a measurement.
{"formula": "AsOF", "space_group": "Cc", "property": "spontaneous polarisation and its reversal", "method": {"name": "r²SCAN+rVV10, by the Berry phase along a path from a relaxed non-polar structure, at 0 K", "program": "The DFT code, with our own scripts for that structure, the path, the branch and the barrier", "known_error": "No measurement tests this route's polarisation, but those of 22 ferroelectric phases were typically 28% from the measured ones in our tests."}, "notes": ["The polarisation by this route is the change from the reference, a non-polar structure halfway to the reversed crystal, on the one branch that the Berry phase follows over 6 points of a path from there to the crystal, which are interpolated and not relaxed. It is the charge that this route carries, and one that moves other atoms, or turns whole molecules, can give another size or the opposite sign.", "The components add as vectors along the cell's oblique axes, and so aren't projections.", "The reference was relaxed with its symmetry held, and is given with its own axes, origin and order of sites.", "The reference is the top of the path. Another route could be easier.", "The ideal field comes from the path's steepest slope of the energy against the polarisation, with the whole crystal turning over at once. Real crystals switch at far lower fields, by moving the walls between domains, if they don't break down first.", "References were sought only in the crystal's primitive cell. An antipolar order that needs a larger cell wasn't tried, and could lie far lower, even below the crystal.", "The remaining notes are on the crystal's structure and ground state.", "The gap in r²SCAN+rVV10 is typically 20 to 30% too narrow, by our tests."], "caution": "Some of these results are doubtful; see the notes after them.", "values": {"spontaneous_polarisation_μC_per_cm2": null, "switching_barrier_upper_bound_meV_per_atom": 170, "polar_well_depth_upper_bound_meV_per_atom": 170, "ideal_switching_field_upper_bound_MV_per_cm": 30.7, "polarisation_by_this_route_μC_per_cm2": 92.3, "its_components_along_the_axes_μC_per_cm2": {"a": -55.7, "c": 69.8}, "quanta_between_branches_μC_per_cm2": {"a": 76.7, "c": 76.8}, "shifts_along_the_polarisation_Å": {"As": 0.46, "O": -0.1, "F": 0.0}, "reference_band_gap_eV": 3.29, "reference_energy_above_the_crystal_meV_per_atom": 170, "reference_structure": {"space_group": "Cmcm", "cell": {"a": 4.121, "b": 9.659, "c": 4.017}, "sites": [["As", "4c", 0, 0.1179, 0.25], ["O", "4c", 0, 0.9336, 0.25], ["F", "4c", 0, 0.6177, 0.25]]}}, "structure": {"cell": {"a": 4.548, "b": 9.196, "c": 4.556, "beta": 94}, "sites": [["As", "4a", 0, 0.1186, 0], ["O", "4a", 0.0351, 0.0651, 0.374], ["F", "4a", 0.1078, 0.3839, 0.4615]], "relaxed_in": "r²SCAN+rVV10", "starting_structure": "a calculated one from the Alexandria database"}, "ground_state": {"method": "r²SCAN+rVV10", "program": "dft", "energy_above_hull_meV_per_atom": 0, "magnetic_order": "none"}, "notes_on_the_results": {"notes": ["Those differ slightly, which adds to the error of any difference between the runs, and can by itself fail a check.", "The polarisation is given as this route's and not as the crystal's, since the route breaks covalent bonds of As, F and O, and so doesn't show that a field could reverse the crystal.", "The shifts of the crystal's sites run from the reference to the crystal, and are measured from the mean of the F atoms. The largest shift in any direction is 0.53 Å, of As.", "The path has a gap at every point that was calculated.", "The search went on to far references, which take a large shear, or a shift of over 1.2 Å for some atom or 0.56 Å as a root mean square, but any that DFT was given couldn't be relaxed, or changed too far as it relaxed.", "The remaining notes are on the crystal's structure and ground state.", "Learned potentials relaxed some other structures of this formula and put them higher, and DFT didn't calculate them, so one may still be lower."]}, "run_times": {"this_property": ["r²SCAN+rVV10 relaxation, 2 runs (6 atoms): 12 s (120 k-points, 7 steps) and 14 s (90 k-points, 10 steps) on 4 vCPUs (AMD EPYC).", "r²SCAN+rVV10 relaxation, 3 runs (6 atoms): from 6 s (120 k-points, 10 steps) to 9 s (250 k-points, 6 steps) on 16 vCPUs (AMD EPYC), summing to 23 s.", "r²SCAN+rVV10 single point with band energies, 4 runs (6 atoms, 120 k-points): from 6 s (bands at 15 k-points) to 10 s (bands at 201 k-points) on 4 vCPUs (AMD EPYC), summing to 30 s.", "r²SCAN+rVV10 single point with Berry-phase polarisation (6 atoms, 6×6×6 k-mesh): 15 s on 4 vCPUs (AMD EPYC).", "r²SCAN+rVV10 single point with Berry-phase polarisation, 5 runs (6 atoms, 6×6×6 k-mesh): 8 to 9 s each on 4 vCPUs (AMD EPYC), summing to 42 s.", "r²SCAN+rVV10 single point (6 atoms, 490 k-points): 6 s on 4 vCPUs (AMD EPYC).", "Together these used 14 vCPU-minutes."]}}